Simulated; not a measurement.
{"fragment": "CO", "formula": "CO", "covered_by": "N*, 12 in the cell, or 10.8 a nm²", "face": "Mo(321)", "about": "Part of a network of reactions for the thermal atomic layer deposition of Mo on itself. The slab was cut from the crystal at rev-vdW-DF2's lattice (a = 3.149 Å), and is 8.2 Å thick, with its lowest 45% of atoms held. It has narrow (110) terraces, between close-packed steps. In rev-vdW-DF2's tests of this slab with Cl, CO and an adatom, a finer k-mesh than the energies' moved an energy of adsorption by up to 0.02 eV (0.9%), a wider cell (where the site was the same) by 0.010 eV (0.5%), and more held layers by 0.007 eV (0.4%), where the percentages are of those energies' mean size.", "method": "Plane-wave PAW DFT in our DFT code. rev-vdW-DF2 made the structures and vibrations, from starts that learned potentials proposed, and r²SCAN+rVV10, optB88-vdW and RPBE are single points on those structures. optB88-vdW is close kin to rev-vdW-DF2, so their agreement shows little. RPBE has no dispersion, so it binds large fragments too weakly, to the slab and to each other. A star marks what is adsorbed. Energies are electronic, with no zero-point energy unless they say so. PET-MAD ran with D3 dispersion. The slab is Mo66, with its lowest 30 atoms held, in a cell of 1.11 nm² by 25 Å, with a dipole correction. Its k-mesh is 2×2 shifted for structures and 3×3 for energies, which are extrapolated from a Gaussian smearing of 0.2 eV. Each energy had a search for lower electronic states. rev-vdW-DF2's also tested for a magnet, and the other methods have spin only where it found one. In a bond or a structure the slab's atoms are marked (s) and the layer's (l), and z is from the slab's highest atom under the layer alone. Atoms count as bonded within 1.22 times the sum of their covalent radii plus 0.1 Å, and hollows of different stacking aren't told apart. Wavenumbers are with the slab held still, so by the reduced mass the stretch of a bond to one of its atoms is too low, by up to about half where that atom is much the lighter. The layer is held still too, so the stretch of a heavy atom's bond to one of its light atoms can be several times too low. The layer's copies are spectators, and whatever the equation names is added to them. Every structure has that same count, which stay whole on the slab but are arranged anew, and its energy is taken against the layer alone, as its own search arranged it, which needn't be the lowest way. What is added can squeeze the spectators into the rest of a small cell, which can cost more than on a wide face at this coverage. Only a metal atom that is added, bare or in a complex, may bond to spectators, and not if one of its ligands is their like. Any other bond to one counts as another species, and so as another step. Whether such a layer would form, or last at a process's temperature, isn't tested here.", "the_layer_alone_in_rev-vdW-DF2": {"copies_by_their_bonds": {"N to 4 Mo": 6, "N to 3 Mo": 4, "N to 5 Mo": 1, "N to 2 Mo": 1}, "it_rebuilds_the_face": "It moves atoms of the slab by up to about 0.8 Å."}, "known_errors": ["Against 9 binding energies of H, O and small molecules on Ru, Rh and Ir, derived from measurements, the mean absolute error was 0.33 eV (29% of the mean size) in rev-vdW-DF2, 0.49 (43%) in r²SCAN+rVV10, 0.33 (29%) in optB88-vdW and 0.29 (25%) in RPBE. In rev-vdW-DF2, all of them were too strong. RPBE's error is mostly that of NH₃ and two alkanes, which it binds too weakly or not at all. In rev-vdW-DF2, 7 differences between them of over 0.2 eV (0.61 on average) were 25% off, and 100% had the right sign. So rev-vdW-DF2 missed our pass mark (0.2 eV and 25%, with differences under 50% off and 85% right in sign). Trends between faces are barely tested. No measured case had a halogen, a precursor or a large ligand, or was on Mo or a compound.", "That check is of clean faces. Among spectators only two values were checked, water's binding among O on Ru and CO's barrier to burning among O on Rh (with 0.44 of a layer, against the measured 0.5), and the mean absolute error was 0.18 eV (20% of the mean size) in rev-vdW-DF2, 0.33 (37%) in r²SCAN+rVV10, 0.18 (21%) in optB88-vdW and 0.27 (30%) in RPBE. These are too few for a pass.", "A lower arrangement may exist. A fragment that is no step's reactant has seldom had such a start.", "Of 161 random states and tops on covered faces, a search twice as long from another seed found one lower by over 0.1 eV for 29 (18%), by 1.12 eV at most, and only a higher one for 25. It found one for 1 of the 2 that had none.", "In 14 random cases with no spin in the narrower cells, VASP's r²SCAN+rVV10 gave the saddles' heights over their two ends within 0.008 eV of this program's on average (1.0% of their mean size), and 0.04 eV at worst."], "search": "The learned potential PET-MAD relaxed 68 starts, and then 48 changes to the lowest. Some were set aside, as two spectators came within bonding distance (4 starts). Another learned potential relaxed the lowest again. DFT relaxed 5 of the proposed structures.", "reaction": "CO(g) → CO*", "its_energy_eV": {"covered": {"rev-vdW-DF2": -1.65, "r²SCAN+rVV10": -1.77, "optB88-vdW": -1.65, "RPBE": -1.23, "range": "0.54 eV, 34% of their mean size (0.12 eV without RPBE)", "signs": "agree"}, "clean": {"rev-vdW-DF2": -2.23, "r²SCAN+rVV10": -2.42, "optB88-vdW": -2.12, "RPBE": -1.59}}, "rise_from_the_clean_face_eV": {"rev-vdW-DF2": 0.58, "r²SCAN+rVV10": 0.65, "optB88-vdW": 0.47, "RPBE": 0.37, "range": "0.28 eV, 54% of their mean size (0.18 eV without RPBE)", "signs": "agree"}, "in_rev-vdW-DF2": {"bonded": "C to 2 Mo", "bonded_on_the_clean_face": "C to 4 Mo; O to 1 Mo", "bonds_to_the_slab_Å": {"C1–Mo(s)": [2.02, 2.61]}, "own_bonds_Å": {"C1–O2": 1.17}, "bader_charge_e": -0.4, "bader_charges_e": {"C1": 0.68, "O2": -1.08}, "work_function_eV": {"the_layer_alone": 5.05, "with_it": 5.28}, "wavenumbers_cm-1": "64 78 338 393 409 1886", "to_the_nearest_spectators_Å": ["C1–N(l) 2.74", "C1–N(l) 3.01", "C1–N(l) 3.20"], "structure_Å": "C1 0.00 0.00 1.65; O2 -0.15 0.68 2.58; Mo(s) 0.42 -1.26 0.12; Mo(s) -1.67 0.34 -0.33; N(l) 1.61 0.31 -0.54; N(l) -0.52 2.05 -0.50; N(l) -1.41 -1.76 -0.63"}, "notes_on_the_results": {"doubts": ["CO*, with the layer, moves an atom of the slab by about 0.98 Å, so it doesn't simply lie on the face as that was cut."]}, "run_times": ["a search for a fragment's layers with the learned potential PET-MAD (90 atoms): 2,764 s on 16 vCPUs (AMD EPYC).", "anneals by molecular dynamics, and relaxations with a learned potential, and not DFT (78 atoms): 84 s on one shared H100.", "relaxations with a learned potential, and not DFT, 2 runs (78 to 80 atoms): 1 to 2 s each on one shared H100.", "rev-vdW-DF2 relaxation of a slab in our DFT code, 10 runs (78 to 80 atoms): 69 to 419 s each on 16 vCPUs (AMD EPYC, Intel Xeon).", "rev-vdW-DF2 single point on a slab in our DFT code, with a search for lower electronic states, 6 runs (78 to 80 atoms): 51 to 899 s each on 16 vCPUs (AMD EPYC, Intel Xeon).", "a search for a fragment's poses with the learned potential PET-MAD (68 atoms): 102 s on 16 vCPUs (AMD EPYC).", "a search for a fragment's poses among spectators with the learned potential PET-MAD (80 atoms): 349 s on 16 vCPUs (AMD EPYC).", "r²SCAN+rVV10 single point on a slab in our DFT code, with a search for lower electronic states, 3 runs (78 to 80 atoms): 215 to 341 s each on 16 vCPUs (AMD EPYC, Intel Xeon).", "optB88-vdW single point on a slab in our DFT code, with a search for lower electronic states, 3 runs (78 to 80 atoms): 56 to 111 s each on 16 vCPUs (AMD EPYC, Intel Xeon).", "RPBE single point on a slab in our DFT code, with a search for lower electronic states, 3 runs (78 to 80 atoms): 39 to 59 s each on 16 vCPUs (AMD EPYC).", "rev-vdW-DF2 force constants of an adsorbate by finite differences in our DFT code (80 atoms): 302 s on 16 vCPUs (AMD EPYC)."]}